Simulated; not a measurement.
{"guest": "O", "face": "θ-CuAl₂(001)", "about": "O on the face and between the atoms under it. That bears on whether it gathers at the face of a growing film of CuAl2, or is buried in it. The face was cut from the crystal with a = 6.04, c = 4.87 Å, with Al outermost.", "coverage": "1 O atom in the cell, or 1.4 on each nm²", "method": "Plane-wave PAW DFT in VASP 6.6.1, with its usual datasets at 450 eV. rev-vdW-DF2 made the structures, from the proposals of the learned potential PET-MAD. RPBE, BEEF-vdW and r²SCAN+rVV10 are single points on those, with all lengths scaled to each one's own lattice. The face is an ideal one, in a small cell with no other defect, and energies are electronic unless they say otherwise. The slab is Al48Cu20, 11.9 Å thick with its lowest 24 atoms held, in a cell of 0.73 nm² by 25.7 Å. Its k-mesh is 3×3 for structures and 4×4 shifted for energies, which are extrapolated from a Gaussian smearing of 0.2 eV, and have a dipole correction. The slab's runs have no spin, and each state was tested for a magnet from one start in rev-vdW-DF2. Against rev-vdW-DF2's, lengths are +1.1% in RPBE, +0.4% in BEEF-vdW, -1.1% in r²SCAN+rVV10. A depth is measured from the surface that a ball of radius 4 Å traces as it rolls over the film's nuclei. An atom is on the face where that is negative, shallow down to 2.15 Å, and deep from there to 5 Å.", "search": "PET-MAD relaxed 158 starts of the atom, on the face and under it, and found 10 minima that leave the other atoms on their sites. DFT relaxed the lowest few of each zone, and also started in up to three shallow holes where PET-MAD has no minimum. A zone's state is the lowest that ended there. Any structure in which whole planes of the film had slid was set aside, even if lower, since these values are for the unfaulted film. PET-MAD then tried 75 bands between near minima, and 48 pushes of the atom. A top is the highest saddle that DFT converged on the lowest route that was found between two states, and was followed down on both sides. A route may begin at any site on the face whose depth is less than −0.8 Å, since moves along the face are taken to be easier. A lower state or route may exist, and a hop this near the face needn't have the bulk's barrier.", "known_errors": ["Our check against measurements, mostly quoted ones, had only lone atoms in pure metals, with no halogen and only two on a lattice site. It added the interstitials' zero-point energies. For the deepest H's energy against the enthalpy of solution in the bulk, in 14 cases (H), rev-vdW-DF2 was off by a mean 0.11 eV (24% of their mean size), and by 21% in the changes between them, which met our mark. The first figure is 42% in RPBE, 52% in BEEF-vdW and 23% in r²SCAN+rVV10. For the face's state against the deepest, beside the enthalpy of segregation, in 15 cases (C, S, Si and H), rev-vdW-DF2 was off by a mean 0.29 eV (23% of their mean size), and by 56% in the changes between them, which missed our mark. The first figure is 25% in RPBE, 25% in BEEF-vdW and 30% in r²SCAN+rVV10. Those on a lattice site were off by 0.70 eV (50%) and 0.75 eV (79%), against measurements that we had marked beforehand as weak.", "For the barriers against measured ones, most of which are of diffusion in the bulk and were set beside the inner hop's, in 15 cases (C, H, N and O), rev-vdW-DF2 was off by a mean 0.24 eV (18% of their mean size), and by 34% in the changes between them, which missed our mark. The first figure is 17% in RPBE, 19% in BEEF-vdW and 19% in r²SCAN+rVV10.", "In random samples, the differences between a case's states and tops moved by a mean 0.01 eV (1% of their mean size) and at most 0.10 eV, in 174 cases, with two more k-points each way in rev-vdW-DF2. Lone atoms' formation energies then moved by a mean 0.01 eV (1% of their mean size) and at most 0.14 eV, in 171 cases. The Bader charges' grid wasn't tested.", "Our DFT code, a second code with its own datasets, differed on the energies between states and tops by a mean 0.02 eV (1% of their mean size) and at most 0.14 eV, in 122 cases, and in r²SCAN+rVV10 by a mean 0.02 eV (1% of their mean size) and at most 0.15 eV, in 122 cases. It didn't repeat the formation energies.", "On lattice sites, a larger slab moved those differences in rev-vdW-DF2 by a mean 0.11 eV (13% of their mean size) and at most 0.53 eV, in 18 cases, and the formation energies by a mean 0.09 eV (5% of their mean size) and at most 0.59 eV, in 20 cases.", "Between the atoms, a larger slab moved those differences in rev-vdW-DF2 by a mean 0.08 eV (4% of their mean size) and at most 0.37 eV, in 9 cases, and the formation energies by a mean 0.05 eV (4% of their mean size) and at most 0.20 eV, in 9 cases.", "With three times the starts, on the same potential, 1 of 119 states and 1 of 15 tops were new or over 0.05 eV lower."], "states": {"on the face": {"formation_energy_eV": {"from": "H2O less H2, in the gas", "rev-vdW-DF2": -2.11, "RPBE": -1.68, "BEEF-vdW": -2.02, "r²SCAN+rVV10": -2.26, "range": "0.58 eV, 29% of their mean size", "signs": "agree"}, "in_rev-vdW-DF2": {"depth_Å": -1.22, "height_over_the_clean_face's_outermost_atoms_Å": 0.97, "nearest_neighbours_Å": {"Al": [1.84, 1.84, 1.96]}, "bader_charge_e": -1.73, "largest_move_of_a_film_atom_Å": 0.57, "strain_energy_of_the_film_without_its_guests_on_the_structures_mesh_eV": 0.2, "wavenumbers_cm-1": "331 424 464", "it_and_its_neighbours_Å": "O 0.00 0.00 0.97; Al -0.62 1.47 0.05; Al -0.62 -1.47 0.05; Al 1.81 0.00 0.22"}}, "shallow": {"formation_energy_eV": {"from": "H2O less H2, in the gas", "rev-vdW-DF2": -1.4, "RPBE": -0.74, "BEEF-vdW": -1.14, "r²SCAN+rVV10": -1.35, "range": "0.66 eV, 57% of their mean size", "signs": "agree"}, "energy_over_that_on_the_face_eV": {"rev-vdW-DF2": 0.71, "RPBE": 0.94, "BEEF-vdW": 0.88, "r²SCAN+rVV10": 0.91, "range": "0.23 eV, 27% of their mean size", "signs": "agree"}, "in_rev-vdW-DF2": {"depth_Å": 1.23, "height_over_the_clean_face's_outermost_atoms_Å": -1.45, "nearest_neighbours_Å": {"Al": [1.82, 1.82, 2.01, 2.01]}, "bader_charge_e": -1.83, "largest_move_of_a_film_atom_Å": 0.27, "strain_energy_of_the_film_without_its_guests_on_the_structures_mesh_eV": 0.36, "wavenumbers_cm-1": "307 414 595", "it_and_its_neighbours_Å": "O 0.00 0.00 -1.45; Al 0.00 -1.60 -2.31; Al 0.00 1.60 -2.32; Al -1.33 0.01 0.05; Al 1.33 0.01 0.06"}}, "deep": {"formation_energy_eV": {"from": "H2O less H2, in the gas", "rev-vdW-DF2": -1.42, "RPBE": -0.78, "BEEF-vdW": -1.19, "r²SCAN+rVV10": -1.44, "range": "0.66 eV, 55% of their mean size", "signs": "agree"}, "energy_over_that_on_the_face_eV": {"rev-vdW-DF2": 0.69, "RPBE": 0.9, "BEEF-vdW": 0.83, "r²SCAN+rVV10": 0.83, "range": "0.21 eV, 26% of their mean size", "signs": "agree"}, "in_rev-vdW-DF2": {"depth_Å": 3.35, "height_over_the_clean_face's_outermost_atoms_Å": -3.66, "nearest_neighbours_Å": {"Al": [1.87, 1.87, 1.97, 1.97]}, "bader_charge_e": -1.83, "largest_move_of_a_film_atom_Å": 0.22, "strain_energy_of_the_film_without_its_guests_on_the_structures_mesh_eV": 0.28, "wavenumbers_cm-1": "353 386 501", "it_and_its_neighbours_Å": "O 0.00 0.00 -3.66; Al -1.57 0.00 -4.67; Al 1.57 0.00 -4.67; Al 0.00 1.42 -2.30; Al 0.00 -1.42 -2.29"}}}, "barriers": {"rates": "By transition-state theory for one atom, at kT/h over the highest in free energy of the top and the two states, with no tunnelling or count of equivalent paths. Only that atom vibrates, harmonically and as in rev-vdW-DF2, with modes under 50 cm⁻¹ raised to that. At a top it has the two modes across its own motion.", "°C": [200, 300, 400], "from the face to the shallow state": {"route": "PET-MAD's route has 1 saddle. DFT tried the tops of 3 routes.", "inward": {"barrier_eV": {"rev-vdW-DF2": 1.72, "RPBE": 1.85, "BEEF-vdW": 1.75, "r²SCAN+rVV10": 2.02, "range": "0.30 eV, 16% of their mean size"}, "rev-vdW-DF2_zero_point_change_to_the_top_eV": -0.02, "rev-vdW-DF2_prefactor_at_300_°C_per_s": "6.9e+12", "log10_rate_constant_per_s": {"rev-vdW-DF2": [-5.3, -2.1, 0.1], "RPBE": [-6.7, -3.3, -0.9], "BEEF-vdW": [-5.6, -2.4, -0.1], "r²SCAN+rVV10": [-8.5, -4.8, -2.1], "range": [3.2, 2.7, 2.2]}}, "outward": {"barrier_eV": {"rev-vdW-DF2": 1.01, "RPBE": 0.91, "BEEF-vdW": 0.87, "r²SCAN+rVV10": 1.11, "range": "0.24 eV, 25% of their mean size"}, "rev-vdW-DF2_zero_point_change_to_the_top_eV": -0.03, "rev-vdW-DF2_prefactor_at_300_°C_per_s": "7.3e+12", "log10_rate_constant_per_s": {"rev-vdW-DF2": [2.3, 4.2, 5.5], "RPBE": [3.4, 5.1, 6.3], "BEEF-vdW": [3.8, 5.4, 6.6], "r²SCAN+rVV10": [1.3, 3.3, 4.8], "range": [2.5, 2.1, 1.8]}}, "top_in_rev-vdW-DF2": {"depth_Å": 0.22, "height_over_the_clean_face's_outermost_atoms_Å": -0.66, "nearest_neighbours_Å": {"Al": [1.82, 1.88, 1.88]}, "bader_charge_e": -1.76, "largest_move_of_a_film_atom_Å": 0.88, "strain_energy_of_the_film_without_its_guests_on_the_structures_mesh_eV": 0.79, "wavenumbers_cm-1": "387 491", "it_and_its_neighbours_Å": "O 0.00 0.00 -0.66; Al 0.59 0.00 -2.38; Al -0.79 -1.51 0.14; Al -0.78 1.51 0.14"}, "minima_on_its_two_sides_in_rev-vdW-DF2": {"outer": {"is": "on the face", "depth_Å": -1.22, "eV_against_the_top_on_the_structures_mesh": -1.69}, "inner": {"is": "shallow", "depth_Å": 1.23, "eV_against_the_top_on_the_structures_mesh": -1.0}}}, "from the shallow state to the deep state": {"route": "PET-MAD's route has 1 saddle.", "inward": {"barrier_eV": {"rev-vdW-DF2": 1.13, "RPBE": 1.09, "BEEF-vdW": 1.09, "r²SCAN+rVV10": 1.28, "range": "0.19 eV, 17% of their mean size"}, "rev-vdW-DF2_zero_point_change_to_the_top_eV": -0.02, "rev-vdW-DF2_prefactor_at_300_°C_per_s": "9.8e+12", "log10_rate_constant_per_s": {"rev-vdW-DF2": [1.2, 3.3, 4.8], "RPBE": [1.6, 3.6, 5.1], "BEEF-vdW": [1.6, 3.6, 5.0], "r²SCAN+rVV10": [-0.5, 1.9, 3.6], "range": [2.1, 1.7, 1.5]}}, "outward": {"barrier_eV": {"rev-vdW-DF2": 1.15, "RPBE": 1.13, "BEEF-vdW": 1.14, "r²SCAN+rVV10": 1.37, "range": "0.24 eV, 20% of their mean size"}, "rev-vdW-DF2_zero_point_change_to_the_top_eV": -0.02, "rev-vdW-DF2_prefactor_at_300_°C_per_s": "9.4e+12", "log10_rate_constant_per_s": {"rev-vdW-DF2": [0.9, 3.0, 4.5], "RPBE": [1.1, 3.2, 4.7], "BEEF-vdW": [1.0, 3.1, 4.6], "r²SCAN+rVV10": [-1.4, 1.1, 2.9], "range": [2.5, 2.1, 1.8]}}, "top_in_rev-vdW-DF2": {"depth_Å": 2.21, "height_over_the_clean_face's_outermost_atoms_Å": -2.43, "nearest_neighbours_Å": {"Al": [1.77, 1.77, 2.2]}, "bader_charge_e": -1.73, "largest_move_of_a_film_atom_Å": 0.44, "strain_energy_of_the_film_without_its_guests_on_the_structures_mesh_eV": 0.72, "wavenumbers_cm-1": "198 733", "it_and_its_neighbours_Å": "O 0.00 0.00 -2.43; Al 0.36 -1.71 -2.18; Al 0.37 1.72 -2.24; Al -0.87 0.00 -4.45"}, "minima_on_its_two_sides_in_rev-vdW-DF2": {"outer": {"is": "shallow", "depth_Å": 1.23, "eV_against_the_top_on_the_structures_mesh": -1.17}, "inner": {"is": "deep", "depth_Å": 3.36, "eV_against_the_top_on_the_structures_mesh": -1.24}}}}, "run_times": ["rev-vdW-DF2 single points on a crystal at several volumes in VASP (6 atoms): 532 s on 16 vCPUs (AMD EPYC).", "RPBE single points on a crystal at several volumes in VASP (6 atoms): 125 s on 16 vCPUs (AMD EPYC).", "BEEF-vdW single points on a crystal at several volumes in VASP (6 atoms): 625 s on 16 vCPUs (AMD EPYC).", "r²SCAN+rVV10 single points on a crystal at several volumes in VASP (6 atoms): 693 s on 16 vCPUs (AMD EPYC).", "a search with the learned potential PET-MAD, 6 runs (68 to 69 atoms): 22 to 5,885 s each on 16 vCPUs (AMD EPYC).", "rev-vdW-DF2 relaxation of a slab in VASP, with the learned potential PET-MAD choosing the steps, 9 runs (68 to 69 atoms): 633 to 1,824 s each on 16 vCPUs (AMD EPYC, Intel Xeon).", "rev-vdW-DF2 single point on a slab in VASP, with Bader's charges by critic2, 6 runs (68 to 69 atoms): 331 to 682 s each on 16 vCPUs (AMD EPYC, Intel Xeon).", "RPBE, BEEF-vdW and r²SCAN+rVV10 single points on a slab in VASP, 6 runs (68 to 69 atoms): 1,727 to 5,529 s each on 16 vCPUs (AMD EPYC).", "rev-vdW-DF2 test for spin in VASP (68 atoms): 2,000 s on 16 vCPUs (AMD EPYC).", "rev-vdW-DF2 test for spin, force constants of a guest, and single point without it in VASP, 5 runs (69 atoms): 1,368 to 7,983 s each on 16 vCPUs (AMD EPYC, Intel Xeon).", "rev-vdW-DF2 search for a saddle in VASP, with the learned potential PET-MAD choosing the steps, 5 runs (69 atoms): 1,178 to 1,933 s each on 16 vCPUs (AMD EPYC, Intel Xeon).", "rev-vdW-DF2 relaxations from a saddle's two sides in VASP, with the learned potential PET-MAD choosing the steps, 3 runs (69 atoms): 1,646 to 3,931 s each on 16 vCPUs (AMD EPYC).", "rev-vdW-DF2 band between two minima in VASP, with the learned potential PET-MAD choosing the steps (69 atoms): 7,232 s on 32 vCPUs (Intel Xeon).", "rev-vdW-DF2 relaxation of a molecule, and its single points in four functionals, in VASP, 2 runs (2 to 3 atoms): 132 to 209 s each on 16 vCPUs (AMD EPYC)."]}